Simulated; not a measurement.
{"formula": "CrVMoO7", "space_group": "P-1", "property": "altermagnetism and spin splitting", "method": {"name": "r²SCAN+U (U = 1 eV on Cr, 1 eV on V and 2.7 eV on Mo)", "program": "dft", "known_error": "Its classing of a given order agreed with a second analysis for all 137 antiferromagnets in our tests, so it is as sure as the calculated order and structure."}, "notes": ["The remaining notes are on the crystal's structure and ground state.", "In our tests on oxides, the gap in r²SCAN with a U missed measured ones by 0.5 eV on average, and was about as often too wide as too narrow.", "r²SCAN+U can choose the wrong magnetic order, or give one to a crystal that really has none."], "structure": {"cell": {"a": 5.522, "b": 6.608, "c": 7.867, "alpha": 83.85, "beta": 90.49, "gamma": 78.25}, "sites": [["Cr", "2i", 0.1732, 0.3124, 0.0951], ["V", "2i", 0.3112, 0.7604, 0.164], ["Mo", "2i", 0.2875, 0.7898, 0.6091], ["O", "2i", 0.0591, 0.6822, 0.7181], ["O", "2i", 0.108, 0.6234, 0.0745], ["O", "2i", 0.2062, 0.0123, 0.1119], ["O", "2i", 0.2092, 0.0539, 0.5972], ["O", "2i", 0.3366, 0.7034, 0.3926], ["O", "2i", 0.4105, 0.3093, 0.9149], ["O", "2i", 0.437, 0.2911, 0.2649]], "relaxed_in": "r²SCAN+U (U = 1 eV on Cr, 1 eV on V and 2.7 eV on Mo)", "starting_structure": "a measured one from the Crystallography Open Database"}, "values": {"is_altermagnet": false, "largest_spin_moment_within_a_sphere_μB": 2.34}, "ground_state": {"method": "r²SCAN+U", "program": "dft", "energy_above_hull_meV_per_atom": 5, "magnetic_order": "antiferromagnetic"}, "notes_on_the_results": {"notes": ["In the calculated order, spins are parallel out to 3.04 Å, and opposed in all of the Cr–Cr pairs at 4.93 Å and in none at 5.24 Å. The real crystal's pattern can be another.", "It isn't an altermagnet, since a translation takes one spin's atoms to the other's, which makes the two spins' bands the same at every k-point. None of the orders that were searched is one."]}}